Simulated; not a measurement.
{"formula": "Tl2InI3", "space_group": "Immm", "property": "effective masses", "method": {"name": "r²SCAN+rVV10 without spin–orbit coupling or phonons, as the bare bands' conductivity masses, averaged over each edge's carriers at 300 K", "program": "The DFT code and BoltzTraP2 26.3.1", "known_error": "Without spin–orbit coupling, masses in compounds of Tl, Pb, Bi, Po or At can be far off, and in our tests on two lead chalcogenides were about four times the measured ones or more."}, "notes": ["A carrier's mass is the harmonic mean over directions.", "The distance to the next band is the least at one k-point, among the states within 0.1 eV of the edge.", "Spin–orbit coupling on its heavy atoms can change the masses markedly.", "Coordinates of k are in the reciprocal axes of the conventional cell.", "The remaining notes are on the crystal's structure and ground state.", "Without spin–orbit coupling, the gap in r²SCAN+rVV10 of a halide of Tl or Pb is typically about 10% too narrow.", "With spin–orbit coupling a gap in r²SCAN+rVV10 is usually too narrow, so it needn't be nearer the real one than the gap without."], "structure": {"cell": {"a": 4.903, "b": 6.931, "c": 14.696}, "sites": [["Tl", "4i", 0, 0, 0.3326], ["In", "2a", 0, 0, 0], ["I", "2d", 0.5, 0, 0.5], ["I", "4j", 0.5, 0, 0.1649]], "relaxed_in": "r²SCAN+rVV10", "starting_structure": "a calculated one from the Alexandria database"}, "values": {"electron_mass_mₑ": 0.31, "electron_masses_by_direction_mₑ": {"along a": 0.3, "along b": 0.31, "along c": 0.31}, "electron_density_of_states_mass_mₑ": 0.73, "effective_density_of_conduction_states_at_300_K_per_cm3": 1.6e+19, "conduction_bottom_at": "zone-boundary point k = (0, 0.5, 0.5)", "distance_to_the_next_conduction_band_eV": 0.76, "hole_mass_mₑ": 0.39, "hole_masses_by_direction_mₑ": {"along b": 0.29, "along c": 0.47, "along a": 0.47}, "hole_density_of_states_mass_mₑ": 0.86, "effective_density_of_valence_states_at_300_K_per_cm3": 2e+19, "valence_top_at": "zone-boundary point k = (0.5, 0.5, 0)", "distance_to_the_next_valence_band_eV": 0.79}, "ground_state": {"method": "r²SCAN+rVV10", "program": "dft", "energy_above_hull_meV_per_atom": 35, "magnetic_order": "none"}, "notes_on_the_results": {"notes": ["The conduction band comes within 0.02 eV of its bottom at the zone-boundary point k = (0.5, 0.5, 0) too."]}, "run_times": {"this_property": ["r²SCAN+rVV10 single point with band energies (6 atoms, 48 k-points, bands at 42 k-points): 10 s on 4 vCPUs (AMD EPYC).", "r²SCAN+rVV10 single point with band energies, 5 runs (6 atoms, 48 k-points): from 6 s (bands at 257 k-points) to 10 s (bands at 320 k-points) on 16 vCPUs (AMD EPYC), summing to 42 s.", "BoltzTraP2, band interpolation and Boltzmann transport (6 atoms, 3 bands, 676 irreducible k-points): 15 s on 4 vCPUs (Intel Xeon).", "Together these used 13 vCPU-minutes."]}}